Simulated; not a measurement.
{"formula": "Ti5GaSn3", "space_group": "P6_3/mcm", "property": "Mössbauer parameters", "of": {"nucleus": "119Sn"}, "method": {"name": "r²SCAN", "program": "dft", "known_error": "In our tests its isomer shifts missed 27 measured ones by 0.12 mm/s on average, and its splittings were typically a quarter off, and too large for tin(II)."}, "notes": ["The parameters are for atoms at rest. Velocities are for the γ ray of 23.87 keV. The splitting has the sign of eQVzz, for the excited level's tabulated quadrupole moment Q of −132 mb (Stone, IAEA, INDC(NDS)-0833, 2021).", "The hyperfine field rests on the calculated magnetic order, leaves out its orbital and dipolar parts, and isn't given as a value. At Sb in Pd₂MnSb it was 15% too large (Phys. Rev. C 13, OSTI 7362589).", "The isomer shift is against CaSnO₃ or SnO₂, from the density at the nucleus by a straight line that is fitted to the measured shifts of 27 sites. How well it ranks similar crystals hasn't been tested.", "Spin–orbit coupling is left out, which can move the gradients at and beside Sn. In our tests it moved some heavy elements' by next to nothing, and Bi's in Bi₂Se₃ by over half.", "The gradients are those of the magnetic state, whose order, uneven filling of the orbitals or slight distortion can give a site a gradient or an asymmetry that the structure's symmetry forbids.", "A range runs over a site's atoms, which the magnetic state makes differ."], "caution": "The crystal's structure or ground state is in some doubt; see the notes after the results.", "structure": {"cell": {"a": 8.217, "c": 5.557}, "sites": [["Ti", "4d", "1/3", "2/3", 0], ["Ti", "6g", 0.2668, 0, 0.25], ["Ga", "2b", 0, 0, 0], ["Sn", "6g", 0.6116, 0, 0.25]], "relaxed_in": "r²SCAN", "starting_structure": "a calculated one from the Alexandria database"}, "values": {"sites": {"Sn": {"isomer_shift_mm_per_s": 1.69, "quadrupole_splitting_mm_per_s": {"from": 0.86, "to": 0.9}, "Vzz_1e21_V_per_m2": {"from": -10.1, "to": -9.5}, "asymmetry": {"from": 0.72, "to": 0.76}, "Vzz_axis": "at right angles to c", "contact_hyperfine_field_T": null}}}, "ground_state": {"method": "r²SCAN", "program": "dft", "energy_above_hull_meV_per_atom": 0, "magnetic_order": "antiferromagnetic"}, "notes_on_the_results": {"notes": ["At Sn the calculation gives a contact hyperfine field of size 0.0 to 2.1 T.", "By Löwdin's projections, Sn's valence shell holds 1.37 s and 3.19 p electrons, of which the p orbital along the axis of Vzz holds 1.16 electrons, and the two across it 1.01 each on average. These counts move charge from anions to cations, so they compare only between sites with like neighbours, and to about 0.03 electron. In our tests an imbalance of under 0.2 electron followed the gradient poorly. In a few test crystals an s electron was worth about +3.6 mm/s of shift, and a p electron −0.4.", "The remaining notes are on the crystal's structure and ground state.", "DFT often gives a metal weak moments that the real one lacks, so this one's may not be real."]}, "run_times": {"this_property": ["r²SCAN single point with electric field gradients, 2 runs (36 atoms, spin-polarised): 2.0 min (100 k-points) and 3.1 min (245 k-points) on 16 vCPUs (AMD EPYC).", "r²SCAN single point (36 atoms, 180 k-points, spin-polarised): 3.1 min on 16 vCPUs (AMD EPYC).", "Together these used 2.2 vCPU-hours."]}}